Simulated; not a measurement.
{"formula": "Ca3Mg2Au2P4", "space_group": "P-3m1", "property": "Mössbauer parameters", "of": {"nucleus": "197Au"}, "method": {"name": "r²SCAN", "program": "dft", "known_error": "Those of linear gold(I) were 11 to 38% too small, and those of square-planar gold(III) up to 1.9 mm/s off, most of all where the measured one is near zero."}, "notes": ["Spin–orbit coupling is left out, which can move the gradients at and beside Au. In our tests it moved some heavy elements' by next to nothing, and Bi's in Bi₂Se₃ by over half.", "The line was fitted to shifts from −1.47 to +2.45 mm/s, so one outside that range may be further off."], "caution": "The crystal's structure or ground state is in some doubt; see the notes after the results.", "structure": {"cell": {"a": 4.253, "c": 14.888}, "sites": [["Ca", "1a", 0, 0, 0], ["Ca", "2c", 0, 0, 0.266], ["Mg", "2d", "1/3", "2/3", 0.4369], ["Au", "2d", "1/3", "2/3", 0.8673], ["P", "2d", "1/3", "2/3", 0.1342], ["P", "2d", "1/3", "2/3", 0.6148]], "relaxed_in": "r²SCAN", "starting_structure": "a calculated one, made by putting other elements into a structure from the Materials Project or the Crystallography Open Database and relaxing it with the learned potential PET-OMat"}, "values": {"sites": {"Au": {"isomer_shift_mm_per_s": null, "quadrupole_splitting_mm_per_s": 5.67, "Vzz_1e21_V_per_m2": 53.4, "asymmetry": 0, "Vzz_axis": "along c"}}}, "ground_state": {"method": "r²SCAN", "program": "dft", "energy_above_hull_meV_per_atom": 2, "magnetic_order": "none"}, "notes_on_the_results": {"notes": ["The parameters are for atoms at rest. Velocities are for the γ ray of 77.3 keV. The splitting has the sign of eQVzz, for the ground level's tabulated quadrupole moment Q of +547 mb (Stone, IAEA, INDC(NDS)-0833, 2021).", "At Au the isomer shift comes out as +3.46 mm/s.", "By Löwdin's projections in the DFT code, Au's d orbitals hold 9.61 electrons, and dxy + dx²−y² − (dxz + dyz)/2 − dz² is −0.07, with z along the axis of Vzz. These counts move charge from anions to cations, so they compare only between sites with like neighbours, and to about 0.03 electron. A positive imbalance makes Vzz more positive, but uneven p orbitals, which aren't counted, often outweigh it.", "The isomer shift is against a source in Pt, from the density at the nucleus by a straight line that is fitted to the measured shifts of 12 sites. It misses those by nearly a fifth of their range, so the shift isn't given as a value.", "The remaining notes are on the crystal's structure and ground state.", "The ground state's bands, in r²SCAN, touch or overlap only slightly, and that functional can close a real gap."]}, "run_times": {"this_property": ["r²SCAN single point with electric field gradients (11 atoms, 972 k-points): 39 s on 4 vCPUs (Intel Xeon).", "r²SCAN single point with electric field gradients on a coarser k-mesh as a check (11 atoms, 576 k-points): 49 s on 4 vCPUs (Intel Xeon).", "r²SCAN single point (11 atoms, 225 k-points): 14 s on 4 vCPUs (AMD EPYC).", "Together these used 6.8 vCPU-minutes."]}}